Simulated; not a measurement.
{"formula": "C5H3Ag2N3O5", "space_group": "P2_1/c", "property": "effective masses", "method": {"name": "r²SCAN+rVV10 without spin–orbit coupling or phonons, as the bare bands' conductivity masses, averaged over each edge's carriers at 300 K", "program": "The DFT code and BoltzTraP2 26.3.1"}, "notes": ["A carrier's mass is the harmonic mean over directions.", "The distance to the next band is the least at one k-point, among the states within 0.1 eV of the edge.", "A density-of-states mass gives the effective density of states at 300 K, and can lie under the conductivity mass where a band isn't parabolic.", "Values are capped at 50 mₑ. A heavier mass is only rough, and the interpolation's noise can make it far too light.", "Coordinates of k are in the reciprocal axes of the conventional cell.", "The remaining notes are on the crystal's structure and ground state.", "r²SCAN+rVV10 puts Cu's and Ag's filled d levels too high, so such a compound's gap is typically 0.6 to 1.1 eV too narrow, and can close."], "caution": "Some of these results are doubtful; see the notes after them.", "structure": {"cell": {"a": 9.006, "b": 5.807, "c": 14.67, "beta": 93.72}, "sites": [["Ag", "4e", 0.1385, 0.1675, 0.1861], ["Ag", "4e", 0.2558, 0.4959, 0.3196], ["C", "4e", 0.0152, 0.6702, 0.1325], ["C", "4e", 0.134, 0.612, 0.0686], ["C", "4e", 0.1688, 0.7278, 0.503], ["C", "4e", 0.3037, 0.1352, 0.5134], ["C", "4e", 0.3314, 0.5222, 0.9447], ["O", "4e", 0.0198, 0.0239, 0.3101], ["O", "4e", 0.0416, 0.1322, 0.8786], ["O", "4e", 0.3051, 0.6517, 0.7282], ["O", "4e", 0.457, 0.1291, 0.738], ["O", "4e", 0.4574, 0.6067, 0.6202], ["N", "4e", 0.2033, 0.0919, 0.5744], ["N", "4e", 0.2646, 0.7271, 0.9401], ["N", "4e", 0.4352, 0.6293, 0.7024], ["H", "4e", 0.1153, 0.5613, 0.5002], ["H", "4e", 0.3625, 0.2019, 0.0191], ["H", "4e", 0.4084, 0.0171, 0.393]], "relaxed_in": "r²SCAN+rVV10", "starting_structure": "a measured one from the Crystallography Open Database"}, "values": {"electron_mass_mₑ": 39, "electron_masses_by_direction_mₑ": {"along a": 18, "along b": "over 50", "normal to the ab plane": "over 50"}, "electron_density_of_states_mass_mₑ": 19, "effective_density_of_conduction_states_at_300_K_per_cm3": 2e+21, "conduction_bottom_at": "near k = (0, 0.43, 0)", "distance_to_the_next_conduction_band_eV": 0.0, "hole_mass_mₑ": 8.3, "hole_masses_by_direction_mₑ": {"normal to the ab plane": 6.9, "along b": 7.5, "along a": 12}, "hole_density_of_states_mass_mₑ": 12, "effective_density_of_valence_states_at_300_K_per_cm3": 1e+21, "valence_top_at": "near k = (0, 0.43, 0)", "distance_to_the_next_valence_band_eV": 0.0}, "ground_state": {"method": "r²SCAN+rVV10", "program": "dft", "energy_above_hull_meV_per_atom": 451, "magnetic_order": "none"}, "notes_on_the_results": {"notes": ["Electrons, whose edge lies at a point near k = (0, 0.43, 0): 18.2 mₑ along a, 54 along b and 320 normal to the ab plane, with a harmonic mean of 39.2. Their density-of-states mass, with all bands and valleys, is 18.6 mₑ. Two bands meet at the edge, to within 5 meV.", "The gap of these bands, 1.78 eV, is well under HSE06's with spin–orbit coupling, 2.99, so their edges may be other states than the real ones, or have other shapes.", "The remaining notes are on the crystal's structure and ground state.", "Its volume ends 5% smaller than in the measured structure from which it began."], "on_the_method": {"known_error": "We have no test on bands as narrow as its electrons' and holes', whose masses depend strongly on the functional, and whose real carriers often hop as small polarons."}}, "run_times": {"this_property": ["r²SCAN+rVV10 single point with band energies, 6 runs (72 atoms, 12 k-points): from 10 s (bands at 1 k-point) to 4.2 min (bands at 320 k-points) on 16 vCPUs (AMD EPYC), summing to 11 min.", "BoltzTraP2, band interpolation and Boltzmann transport (72 atoms, 11 bands, 406 irreducible k-points): 4 s on 4 vCPUs (AMD EPYC).", "Together these used 2.8 vCPU-hours."]}}